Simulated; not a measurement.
{"title": "Selective deposition: Zr(NMe₂)₄ [tetrakis(dimethylamido)zirconium] on a layer of the inhibitor SiMe₃(NMe₂) [(dimethylamino)trimethylsilane] on bare W(110)", "layer": {"each_molecule_binds_by": "SiMe₃(NMe₂) → SiC₅H₁₄N* + ½ H₂", "molecules_in_the_full_cell": 3, "molecules_per_nm2": 2.0, "note": "The layer is taken as given here, whether or not it would form and last at a process's temperature."}, "notation": "A star marks what is bound to the surface, and an inhibitor's group is written as its formula in square brackets.", "series": [{"series": "Selective deposition: Zr(NMe₂)₄ [tetrakis(dimethylamido)zirconium] on a layer of SiMe₃(NMe₂) [(dimethylamino)trimethylsilane] on each surface", "what_changes": "the surface"}, {"series": "Selective deposition: each precursor on a layer of SiMe₃(NMe₂) [(dimethylamino)trimethylsilane] on bare W(110)", "what_changes": "the precursor"}, {"series": "Selective deposition: Zr(NMe₂)₄ [tetrakis(dimethylamido)zirconium] on a layer of each inhibitor on bare W(110)", "what_changes": "the inhibitor"}], "method": {"slab": "The slab was cut from the bulk crystal, with 4 atomic layers. The lowest 2 are held at the bulk's places. Its pattern was then repeated in a wider cell. Learned potentials proposed the layer's packing. For this record DFT relaxed all but the 42 held atoms of the slab's 147 (W₈₄Si₃C₁₅H₄₂N₃), in a periodic cell of 12.94 by 12.94 Å at 118° (1.48 nm²) that is 30 Å high. Those atoms and that height are the full layer's.", "dft": "Plane-wave PAW DFT, with a cutoff of 510 eV (around which the plane waves fade out), a 2×2 mesh of k-points shifted from Γ by 0.5 and 0.5 of a step, Gaussian smearing of 0.2 eV and a dipole correction. Each gas is one molecule in a box, at the same cutoff. Structures were converged on r²SCAN+rVV10's own forces, to 0.05 eV/Å, or at worst 0.1, unless a doubt says otherwise, by our optimiser, in which a learned potential only chooses the next point. Each energy is then a single point with a search for lower electronic states, magnetic ones included. The values in optB88-vdW and rev-vdW-DF2 are such single points on r²SCAN+rVV10's structures, and not those methods' own minima or saddles.", "search": "The structures were proposed by the potential PET-MAD (PET-MAD-S 1.6, learned from r²SCAN without spin), with D3(BJ) added. For binding, the whole precursor was dropped on the layer from up to 32 starts, and the lowest were briefly annealed with the layer. A reaction's own start counts as bound too, unless the potential's way in to it has a hump that would hinder it. A lower start behind such a hump is noted, or listed as a reaction if it binds by over 1.8 eV. Each search's energies count from the lowest, in DFT, of a few forms of the layer alone, among them any lower one that it had itself made. These reactions were searched, unless a note says otherwise: the sort that is fastest on the clean face and up to two others, at the roomiest places that the layer leaves, and the likeliest of a few sorts of attack on the inhibitor. For each, the precursor was lowered into the layer from up to 32 starts, held with its bonds half made, and annealed. The lowest structures were climbed to saddles, or scanned along those bonds. Where the top was low, the precursor was also drawn back out by stages, to look for a higher point on its way in. DFT then converged the best path's top and its products, but didn't follow the path between them. A saddle has a negative curvature in DFT along the reacting bonds, and may have soft unstable motions besides. Where none was reached, the top is a structure that springs held, without the springs' energy, which can lie above or below the true saddle. Where the way in has a top too, the values are for the one whose free energy at 500 K is estimated to be higher, and each rate takes whichever is higher by its own method and temperature. A second learned potential also annealed some of the best structures, and its structure is used where DFT found that clearly lower. A lower pose or path, or another reaction altogether, may exist.", "warnings": "The optimiser's points go through the program's interface for dynamics, which can warn of a trajectory's energy whenever the search jumps to an unrelated structure. A real change of electronic state at a given structure shows against its single point, and is then listed as a doubt.", "states": "All of these are r²SCAN+rVV10's, unless a key names another method. An atom's number is its place in the cell, and a bonded neighbour is any atom within about 1.3 times the sum of the covalent radii, which at a saddle can be a mere contact. Energies count from the surface before the step, with any arriving gas far away. Atoms' moments are Hirshfeld's. The dipole is the whole cell's, and is positive where its positive end is on top. The room above a site is the mean distance to the inhibitors' nearest heavy atom from points 1.5, 3 and 4.5 Å above it, each counted up to 6 Å. Positions are those of the precursor and the atoms that hold it, with the vacuum along +z.", "rates": "Rates are by transition-state theory, from each named method's energies on r²SCAN+rVV10's structures, with a value for each temperature. The spread is the range of the methods' logarithms. rev-vdW-DF2 and optB88-vdW are close kin, so their agreement shows little. Gases are ideal, with their translation, rigid rotation, symmetry number and spin. Estimated vibrations come from a rule of ours, which turns a gas's rigid motions into soft vibrations and is fitted to calculated ones, so their prefactors are only typical ones. On 919 calculated states, most of them outside that fit, it misses the free energy's thermal part by 12% on average (about 13-fold in a rate at 280 °C), and by far more with bulky ligands, so it's shifted to match a like calculated state where there is one. For a bulky precursor that is bonded or reacting on an insulator's layer, that shift instead comes from fits of ours to how tightly its structure is held, made on about 4,000 calculated states. With each face left out in turn, they miss those states' thermal part by 5% on average (about threefold in a rate at 250 °C). They're less sure in the most crowded states, and at a top that is no saddle. On a conductor's layer the same fits are used, and are less sure, since they were made on insulators. They're corrected there by half of their mean miss on the clean face, for that precursor or else for others. Every site is taken to cover 0.2 nm², to match the calculated one, to ignore its neighbours and to trap each molecule that strikes it while it's empty. Desorption follows from that by detailed balance. “At once” marks a constant over kT/h, about 10¹³ s⁻¹, where this theory fails and no spread is given. A reaction's rate is how fast an unreacted site is converted for good, if that were its only reaction. A product can fall back until its by-product leaves, or until a further step uses it up, which is assumed to take a second. Only the time that a site spends unreacted is counted, so a rate can exceed that step's. An H atom that splits off an arriving molecule on a metal is assumed not to return. The rate includes the wait for a molecule, so it can't exceed the collisions, and methods that all reach that limit may still differ on the barrier. Tunnelling, other conformers and a weakly bound molecule's free gliding are left out, so the spread isn't the whole error. These are single steps on an ideal face, and not rates of growth."}, "known_errors": ["A second check judged r²SCAN+rVV10's mean errors by pass marks that we fixed beforehand. Its measurements are mostly of small molecules, and its desorptions mostly of weakly bound ones, near 200 K. The 55 free-energy barriers to desorption from metals were 22% off, mostly too high, which passes, but is no better than guessing one value for all (rev-vdW-DF2 was 30% off, mostly too low, and misses). Without Au and Ag r²SCAN+rVV10's error is 32%, which would miss. The 31 on bare oxides and graphite were 18% off, which passes (rev-vdW-DF2 was 29% off, and misses). The 20 prefactors of desorption were 1.5 decades off, mostly too high, which only just passes, but is no better than guessing one value for all. The 16 free-energy barriers to a first reaction on metals were 26% off, mostly too low, which misses (rev-vdW-DF2 was 26% off, mostly too low, and misses). The 14 free-energy barriers to a layer's decomposition on metals were 51% off, mostly too high, which misses, and is no better than guessing one value for all (rev-vdW-DF2 was 50% off, and misses). The worst was four times too high, in a perfect layer that left its fragments no free site, and 3 more layers gave no value. The 10 chances that a precursor reacts at a collision were 4.2 decades off, too high in 8, which misses, and is no better than guessing one value for all (rev-vdW-DF2 was 4.0 decades off, too high in 8, and misses). About half of those references are our estimates from the dose that saturates a face, whereas the calculation is for its best site. The 12 chances that H₂ or CH₄ reacts at a collision with a metal were 1.6 decades off, too high in 12, which passes (rev-vdW-DF2 was 1.0 decades off, too high in 10, and passes). The 43 full layers' densities were 27% off, which misses. On metals the outcome was right for 42 of 43 molecules that react on heating, and 18 of 27 that leave whole, which misses. Another 5 of its slowest cases hadn't ended. No rate was checked for a precursor of Mo, Ru or Hf, on a native oxide, or for any precursor on a layer.", "The layer is one packing in a small periodic cell, on an ideal slab, and a missing molecule repeats in every cell. A real layer has a range of gaps, and boundaries and dirt, and can spread aside to make room. A co-reactant can also change it, as by hydrolysing a silane's remaining ligands. So these numbers don't say whether a real film grows. No barrier in a layer has been checked against a measurement.", "Forty cases on layers were searched again, from another seed and with twice the effort. In r²SCAN+rVV10, 76 bound states moved by 0.06 eV on average (5% of the binding), and three were lower by 0.2 to 0.9 eV. 126 reactions' tops moved by 0.15 eV (13% of their mean distance from the gas's level): 12 were lower by 0.2 to 1.3 eV, and 14 higher by 0.2 to 1.0. Both searches share their potentials and their rules for sites, and can miss the same path.", "Outside the rates, energies are electronic ones, extrapolated to no smearing, with no zero-point, thermal or entropy terms and no spin–orbit coupling. They hold for this slab and coverage, and the slab's size wasn't varied for this case.", "These are calculated steps on ideal slabs, and no forecast of whether or where a film grows, even where the methods agree. A rule that we built on such steps called 22 of 50 published cases of selective deposition rightly (44%), where always saying “no selectivity” gets 25."], "on_the_layer_with_one_molecule_missing": {"the_layer_alone": {"room_above_the_roomiest_site_Å": 4.3, "work_function_eV": 3.25, "dipole_e_Å": 1.46}, "binding": {"value": {"quantity": "adsorption energy of the whole precursor, which is negative where it binds", "eV": {"r²SCAN+rVV10": -2.33, "optB88-vdW": -1.88, "rev-vdW-DF2": -1.8}, "agreement": "The slab's 3 methods with dispersion agree on the sign, and span 0.53 eV, or 23% of r²SCAN+rVV10's value."}, "held_by": "bonding of its Zr to the face's W and bonding of its N to the face's W", "shortest_distances_Å": {"its Zr to the face's W": 2.82, "its N to the face's W": 2.22}, "height_of_its_Zr_above_the_undisturbed_layer's_highest_heavy_atom_Å": -2.2, "bader_charge_of_the_bound_molecule_e": -0.59}, "reactions": [{"sort": "scission of one of its C–H bonds", "equation": "Zr(NMe₂)₄ → C₈H₂₃N₄Zr* + H*, by C–H scission", "outcome": "DFT converged a saddle, which in the learned potential leads from the whole precursor to the products. On the way in between the inhibitors, the potential found no hump that lay above both its own top of the reaction and a level 1.1 eV under the gas.", "doubts": ["Some of these results are doubtful; see the notes after them."], "values": [{"quantity": "energy of the saddle, from the layer and the gas apart", "eV": {"r²SCAN+rVV10": -1.83, "optB88-vdW": -1.29, "rev-vdW-DF2": -1.31}, "agreement": "The slab's 3 methods with dispersion agree on the sign, and span 0.54 eV, or 30% of r²SCAN+rVV10's value."}, {"quantity": "barrier, from the bound precursor to the saddle", "eV": {"r²SCAN+rVV10": 0.5, "optB88-vdW": 0.59, "rev-vdW-DF2": 0.49}, "agreement": "The slab's 3 methods with dispersion span 0.10 eV, or 20% of r²SCAN+rVV10's value."}, {"quantity": "that top less the same reaction's on the clean face, each from its own reactants apart, in its own cell and at its own best site, which needn't be the same one", "eV": {"r²SCAN+rVV10": 1.95, "optB88-vdW": 1.8, "rev-vdW-DF2": 1.89}, "agreement": "The slab's 3 methods with dispersion agree on the sign, and span 0.15 eV, or 8% of r²SCAN+rVV10's value."}, {"quantity": "reaction energy with all the products on the surface, from the layer and the gas apart", "eV": {"r²SCAN+rVV10": -3.17, "optB88-vdW": -2.45, "rev-vdW-DF2": -2.5}, "agreement": "The slab's 3 methods with dispersion agree on the sign, and span 0.72 eV, or 23% of r²SCAN+rVV10's value."}], "states": [{"state": "the reaction's top", "energy_eV": -1.83, "lengths_Å": {"C146–H151": 1.43, "H151–W83": 2.64, "C146–W83": 2.92}, "height_of_its_Zr_above_the_undisturbed_layer's_highest_heavy_atom_Å": -2.3, "bonded_neighbours_Å": {"W83": "N147 2.19, 10 W at 2.66 to 3.22", "H151": "W67 1.83"}, "bader_charges_e": {"W83": 0.25, "C146": 0.12, "H151": -0.14}, "work_function_eV": 2.82, "dipole_e_Å": 1.82}, {"state": "the products on the surface", "energy_eV": -3.17, "lengths_Å": {"C146–H151": 2.68, "H151–W83": 3.59, "C146–W83": 2.24}, "height_of_its_Zr_above_the_undisturbed_layer's_highest_heavy_atom_Å": -2.3, "bonded_neighbours_Å": {"W83": "N147 2.22, C146 2.24, 10 W at 2.73 to 3.21", "H151": "W66 1.89, W71 1.95, W67 2.01"}, "bader_charges_e": {"W83": 0.31, "C146": -0.04, "H151": -0.49}, "work_function_eV": 2.79, "dipole_e_Å": 1.85}], "notes_on_the_results": {"doubts": ["Bonds that the equation doesn't show have changed in the reaction's top (Zr127–N147 parted), and its energy includes that."]}}], "not_searched": ["No further reaction was searched, since in the learned potential the precursor reacts freely with the face itself."], "rates": {"celsius": [150, 250, 350], "gas_pressure_Pa": 10, "log10_collisions_with_a_site_per_second": [4.2, 4.1, 4.1], "the_whole_molecule": {"vibrations": "estimated", "entropy_of_adsorption_J_per_mol_K_at_250_C_and_1_bar": -347, "desorption": {"log10_prefactor_per_second_at_250_C": 26.0, "arrhenius_activation_energy_eV_at_250_C": {"r²SCAN+rVV10": 2.27, "rev-vdW-DF2": 1.74, "optB88-vdW": 1.82}, "log10_rate_constant_per_second": {"r²SCAN+rVV10": [-1.0, 4.2, 7.6], "rev-vdW-DF2": [5.3, 9.3, 12.0], "optB88-vdW": [4.3, 8.5, 11.3], "spread": [6.3, 5.1, 4.4]}}, "log10_share_of_sites_taken_if_it_did_not_react": {"r²SCAN+rVV10": [0.0, -0.3, -3.5], "rev-vdW-DF2": [-1.1, -5.1, -7.8], "optB88-vdW": [-0.4, -4.4, -7.2], "spread": [1.1, 4.8, 4.3]}}, "reactions": [{"equation": "Zr(NMe₂)₄ → C₈H₂₃N₄Zr* + H*, by C–H scission", "vibrations": "estimated", "over_its_transition_state_from_the_bound_molecule": {"log10_prefactor_per_second_at_250_C": 13.3, "arrhenius_activation_energy_eV_at_250_C": {"r²SCAN+rVV10": 0.45, "rev-vdW-DF2": 0.44, "optB88-vdW": 0.54}, "log10_rate_constant_per_second": {"r²SCAN+rVV10": [7.9, 8.9, 9.6], "rev-vdW-DF2": [8.1, 9.1, 9.8], "optB88-vdW": [6.9, 8.1, 8.9], "spread": [1.2, 1.0, 0.9]}}, "log10_reverse_rate_constant_per_second": {"r²SCAN+rVV10": [-3.3, -0.1, 2.0], "rev-vdW-DF2": [-1.5, 1.3, 3.2], "optB88-vdW": [-1.1, 1.6, 3.5], "spread": [2.2, 1.7, 1.5]}, "log10_chance_that_a_colliding_molecule_reacts_before_it_leaves": {"r²SCAN+rVV10": [0.0, 0.0, 0.0], "rev-vdW-DF2": [0.0, -0.4, -2.2], "optB88-vdW": [0.0, -0.5, -2.4], "spread": [0.0, 0.5, 2.4]}, "log10_rate_per_site_per_second": {"r²SCAN+rVV10": [4.2, 4.1, 4.1], "rev-vdW-DF2": [4.2, 3.7, 1.9], "optB88-vdW": [4.2, 3.6, 1.8], "spread": [0.0, 0.5, 2.3]}}]}}, "run_times": ["annealing of the layer with the learned potential PET-MAD and D3(BJ), 2 runs (126 to 147 atoms): 424 to 437 s each on 16 vCPUs (AMD EPYC).", "search for the precursor's poses on the layer with the learned potential PET-MAD and D3(BJ), 2 runs (163 to 184 atoms): 771 to 839 s each on 16 vCPUs (AMD EPYC).", "search for the precursor's reaction in the layer with the learned potential PET-MAD and D3(BJ), 4 runs (163 to 184 atoms): 2,388 to 3,797 s each on 16 vCPUs (AMD EPYC, Intel Xeon).", "r²SCAN+rVV10 relaxation of a molecule in the DFT code, with the learned potential PET-MAD choosing the steps (37 atoms): 55 s on 16 vCPUs (AMD EPYC).", "r²SCAN+rVV10 single point of a molecule in the DFT code, with a search for lower electronic states (37 atoms): 38 s on 16 vCPUs (AMD EPYC).", "r²SCAN+rVV10 relaxation, with the learned potential PET-MAD choosing the steps, 14 runs (126 to 184 atoms): 56 to 1,406 s each on 16 vCPUs (AMD EPYC, Intel Xeon).", "anneals by molecular dynamics, and relaxations with a learned potential, and not DFT, 9 runs (163 to 184 atoms): 144 to 207 s each on one shared H100.", "r²SCAN+rVV10 single point, with a search for lower electronic states, 12 runs (126 to 184 atoms): 780 to 4,521 s each on 16 vCPUs (AMD EPYC, Intel Xeon).", "r²SCAN+rVV10 search for a saddle in the DFT code, with the learned potential PET-MAD choosing the steps, 5 runs (163 to 184 atoms): 442 to 3,375 s each on 16 vCPUs (AMD EPYC, Intel Xeon).", "r²SCAN+rVV10 relaxation, with the learned potential PET-MAD choosing the steps (184 atoms): 751 s on 32 vCPUs (Intel Xeon).", "r²SCAN+rVV10 single point, with a search for lower electronic states (184 atoms): 454 s on 32 vCPUs (Intel Xeon).", "rev-vdW-DF2 single point, with a search for lower electronic states, 11 runs (126 to 184 atoms): 439 to 2,322 s each on 16 vCPUs (AMD EPYC, Intel Xeon).", "optB88-vdW single point, with a search for lower electronic states, 11 runs (126 to 184 atoms): 421 to 1,752 s each on 16 vCPUs (AMD EPYC, Intel Xeon).", "rev-vdW-DF2 single point of a molecule in the DFT code, with a search for lower electronic states (37 atoms): 112 s on 16 vCPUs (Intel Xeon).", "optB88-vdW single point of a molecule in the DFT code, with a search for lower electronic states (37 atoms): 22 s on 16 vCPUs (AMD EPYC).", "rev-vdW-DF2 single point, with a search for lower electronic states (184 atoms): 310 s on 32 vCPUs (AMD EPYC).", "optB88-vdW single point, with a search for lower electronic states (184 atoms): 397 s on 32 vCPUs (Intel Xeon)."]}